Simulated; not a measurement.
{"formula": "TlGa(SeO4)2", "space_group": "C2/m", "property": "electric field gradients and quadrupole couplings", "method": {"name": "r²SCAN", "program": "dft", "known_error": "In our tests on 74 crystals, 83 quadrupole couplings of various elements lay typically 10% from the measured ones, and within 25% four times in five, though small ones can be far off."}, "notes": ["The gradients are for atoms at rest. Vzz is the tensor's principal value of largest size. A coupling is the size of eQVzz/h, for the isotope's tabulated quadrupole moment Q (Stone, IAEA, INDC(NDS)-0833, 2021). A site's number counts its element's sites in the structure's order.", "Spin–orbit coupling is left out, which can move the gradients at and beside Tl. In our tests it moved some heavy elements' by next to nothing, and Bi's in Bi₂Se₃ by over half.", "We haven't compared a gradient at Tl with measurement, so the known error doesn't cover it.", "The remaining notes are on the crystal's structure and ground state.", "The gap in r²SCAN is typically 20 to 30% too narrow, by our tests."], "caution": "Some of these results are doubtful; see the notes after them.", "structure": {"cell": {"a": 8.254, "b": 5.38, "c": 8.275, "beta": 96.23}, "sites": [["Tl", "2a", 0, 0, 0], ["Ga", "2c", 0, 0, 0.5], ["Se", "4i", 0.3767, 0, 0.6899], ["O", "4i", 0.2359, 0, 0.5327], ["O", "4i", 0.3146, 0, 0.8684], ["O", "8j", 0.0053, 0.2523, 0.326]], "relaxed_in": "r²SCAN", "starting_structure": "a calculated one from the Alexandria database"}, "values": {"sites": {"Tl": {"Vzz_1e21_V_per_m2": -6.67, "asymmetry": 0.46}, "Ga": {"Vzz_1e21_V_per_m2": 1.54, "asymmetry": 0.97, "isotope": "69Ga", "quadrupole_coupling_size_MHz": 6.35, "highest_NQR_line_MHz": 3.64}, "Se": {"Vzz_1e21_V_per_m2": -5.84, "asymmetry": 0.32}, "O1": {"Vzz_1e21_V_per_m2": 18.3, "asymmetry": 0.33, "isotope": "17O", "quadrupole_coupling_size_MHz": 11.3, "highest_NQR_line_MHz": 3.32}, "O2": {"Vzz_1e21_V_per_m2": 18.4, "asymmetry": 0.04, "isotope": "17O", "quadrupole_coupling_size_MHz": 11.4, "highest_NQR_line_MHz": 3.42}, "O3": {"Vzz_1e21_V_per_m2": 17.5, "asymmetry": 0.27, "isotope": "17O", "quadrupole_coupling_size_MHz": 10.8, "highest_NQR_line_MHz": 3.2}}}, "ground_state": {"method": "r²SCAN", "program": "dft", "energy_above_hull_meV_per_atom": 0, "magnetic_order": "none"}, "notes_on_the_results": {"notes": ["By Löwdin's projections, Ga's p orbital along the axis of Vzz holds 0.42 electrons, and the two across it 0.42 each on average. These counts move charge from anions to cations, so they compare only between sites with like neighbours, and to about 0.03 electron. In our tests an imbalance of under 0.2 electron followed the gradient poorly.", "Where the asymmetry is near 1, Vzz's sign and axis say little."]}, "run_times": {"this_property": ["r²SCAN single point with electric field gradients (12 atoms, 240 k-points): 31 s on 4 vCPUs (Intel Xeon).", "r²SCAN single point (12 atoms, 240 k-points): 43 s on 4 vCPUs (Intel Xeon).", "Together these used 4.9 vCPU-minutes."]}}